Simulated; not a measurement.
{"formula": "Rb2HfF6", "space_group": "P4_2/mnm", "property": "band gap", "method": {"name": "HSE06, without phonons or spin–orbit coupling, but for the values that name the coupling", "program": "dft"}, "notes": ["The change that spin–orbit coupling makes to the gap is from HSE06 made self-consistent with it."], "values": {"band_gap_eV": 8.81, "gap_type": "direct", "valence_top_at": "Γ", "conduction_bottom_at": "Γ", "least_direct_gap_eV": 8.81, "band_gap_with_spin_orbit_eV": 8.81, "least_direct_gap_with_spin_orbit_eV": 8.81}, "structure": {"cell": {"a": 5.768, "c": 11.753}, "sites": [["Rb", "4e", 0, 0, 0.3376], ["Hf", "2a", 0, 0, 0], ["F", "4f", 0.246, 0.246, 0], ["F", "8j", 0.3313, 0.3313, 0.3756]], "relaxed_in": "r²SCAN", "starting_structure": "a calculated one from the Alexandria database"}, "ground_state": {"method": "r²SCAN", "program": "dft", "energy_above_hull_meV_per_atom": 32, "band_gap_eV": 7.52, "band_gap_with_spin_orbit_eV": 7.52, "magnetic_order": "none"}, "notes_on_the_results": {"notes": ["The remaining notes are on the crystal's structure and ground state.", "The crystal lies 32 meV per atom above another structure of this formula, a measured one (COD 1534288) in space group P-3m1."], "on_the_method": {"known_error": "In our tests on 19 halides to which it gave over 6 eV, HSE06 was 2 eV narrower than the measured gap on average."}}, "run_times": {"this_property": ["HSE06 single point with band energies (18 atoms, 16 k-points, bands at 3 k-points): 9 s on 16 vCPUs (AMD EPYC).", "HSE06 single point (18 atoms, 8 k-points): 12 s on 16 vCPUs (Intel Xeon).", "HSE06+SOC single point (18 atoms, 8 k-points): 45 s on 16 vCPUs (Intel Xeon).", "Together these used 18 vCPU-minutes."]}}